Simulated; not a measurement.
{"formula": "Ca2MgRh5Si2", "space_group": "P4/mbm", "property": "electric field gradients and quadrupole couplings", "method": {"name": "r²SCAN", "program": "dft", "known_error": "In our tests on 74 crystals, 83 quadrupole couplings of various elements lay typically 10% from the measured ones, and within 25% four times in five, though small ones can be far off."}, "notes": ["The gradients are for atoms at rest. Vzz is the tensor's principal value of largest size. A coupling is the size of eQVzz/h, for the isotope's tabulated quadrupole moment Q (Stone, IAEA, INDC(NDS)-0833, 2021). A site's number counts its element's sites in the structure's order."], "caution": "Some of these results are doubtful; see the notes after them.", "structure": {"cell": {"a": 10.019, "c": 3.249}, "sites": [["Ca", "4g", 0.1737, 0.6737, 0], ["Mg", "2a", 0, 0, 0], ["Rh", "2c", 0, 0.5, 0.5], ["Rh", "8j", 0.0685, 0.2153, 0.5], ["Si", "4g", 0.3738, 0.8738, 0]], "relaxed_in": "r²SCAN", "starting_structure": "a calculated one from the Alexandria database"}, "values": {"sites": {"Ca": {"Vzz_1e21_V_per_m2": 3.34, "asymmetry": 0.55, "isotope": "43Ca", "quadrupole_coupling_size_MHz": 3.29, "highest_NQR_line_MHz": 0.683}, "Mg": {"Vzz_1e21_V_per_m2": 0.06, "asymmetry": 0.0, "Vzz_axis": "along c", "isotope": "25Mg", "quadrupole_coupling_size_MHz": 0.308, "highest_NQR_line_MHz": 0.093}, "Rh1": {"Vzz_1e21_V_per_m2": -4.97, "asymmetry": 0.54}, "Rh2": {"Vzz_1e21_V_per_m2": -1.83, "asymmetry": 0.71}, "Si": {"Vzz_1e21_V_per_m2": 1.11, "asymmetry": 0.2}}}, "ground_state": {"method": "r²SCAN", "program": "dft", "energy_above_hull_meV_per_atom": 5, "magnetic_order": "none"}, "notes_on_the_results": {"notes": ["At Ca, Rh1, Rh2 and Si, a coarser mesh of k-points may change the gradient by up to a quarter, or by 0.04 × 10²¹ V/m² where it is small."]}, "run_times": {"this_property": ["r²SCAN single point with electric field gradients, 2 runs (20 atoms): 13 s (288 k-points) and 22 s (600 k-points) on 16 vCPUs (AMD EPYC)."]}}